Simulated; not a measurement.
{"formula": "C13H19NO2", "space_group": "Cc", "property": "relaxed structure and formation energy", "method": {"name": "r²SCAN+rVV10", "program": "dft", "known_error": "On molecular and organic crystals with hydrogen in our tests, none with a Hubbard U, it put 14 formation energies 0.1 eV per atom below their measured enthalpies, and made volumes 5% too small, on average. Its competing phases and elements may have used any of our builds. Put on one zero, their energies agreed within 0.13 meV per atom in nine of ten, but about one magnetic run in fifty ended in another state."}, "notes": ["The hull is built from a list of measured and predicted phases of these elements, in the same method. Most of those were relaxed by a learned potential and then loosely by DFT, which in a few left the potential's cell as it was.", "The formation energy leaves out zero-point energy, which matters with so much hydrogen.", "The cohesive energy is relative to free atoms, and not to free molecules.", "An organic compound can lie far above the hull and still keep, since its bonds change only over high barriers.", "The groups are judged by their atoms' distances, and leave out bonds to metals.", "A label such as C1 counts that element's sites, in the structure's order.", "The formation energy is relative to graphite, H₂ molecules, O₂ molecules and N₂ molecules.", "Our list of phases has no other structure of this formula, so none was compared.", "In a crystal of molecules, the gap in r²SCAN+rVV10 was typically 35 to 45% narrower than by G₀W₀ in our tests."], "values": {"formation_energy_eV_per_atom": -0.207, "energy_above_hull_meV_per_atom": 130, "cohesive_energy_eV_per_atom": 4.64, "band_gap_eV": 4.03, "gap_is_direct": true, "least_direct_gap_eV": 4.03, "density_g_per_cm3": 1.31, "volume_Å3_per_atom": 7.99, "magnetic_order": "none", "covalent_groups_of_non_metals_per_formula_unit": {"C13H19NO2": 1}, "dimensions_of_bonding": 0, "is_polar": true, "nearest_neighbours_Å": {"H–O": 1.0, "C–H": 1.08, "C–O": 1.35, "C–C": 1.39, "C–N": 1.47}, "neighbours": {"C1, C5, C7 and C11": "1 H at 1.08 to 1.09 Å and 2 C at 1.39 to 1.40 Å (C–C–C 120 to 121°)", "C2, C6 and C12": "2 H at 1.09 to 1.10 Å (107 to 108° apart), 1 N at 1.47 to 1.48 Å and 1 C at 1.50 to 1.52 Å (N–C–C 112 to 114°)", "C3": "1 O at 1.35 Å and 2 C at 1.40 Å", "C4 and C13": "2 H at 1.09 to 1.10 Å (107° apart) and 2 C at 1.52 Å (C–C–C 110 to 111°)", "C8": "1 H at 1.10 Å and 3 C at 1.52 Å", "C9": "2 H at 1.10 Å (107° apart), 1 O at 1.43 Å and 1 C at 1.52 Å (O–C–C 109°)", "C10": "3 C (1 at 1.39, 1 at 1.40 and 1 at 1.50 Å)", "H1, H3, H4, H5, H6, H8, H9, H10, H11, H12, H13, H14, H15, H16, H17, H18 and H19": "1 C at 1.08 to 1.10 Å", "H2": "1 O at 1.01 Å, facing 1 N at 1.75 Å (O–H···N 172°)", "H7": "1 O at 1.00 Å, facing 1 O at 1.65 Å (O–H···O 175°)", "O1 and O2": "1 H at 1.00 to 1.01 Å and 1 C at 1.35 to 1.43 Å", "N": "3 C (2 at 1.47 and 1 at 1.48 Å)"}, "lowest_mixture_of_other_formulas": [{"formula": "CH4", "space_group": "I-43m", "share_of_atoms": 0.429, "formation_energy_eV_per_atom": -0.258, "structure_is_from": "the Materials Project"}, {"formula": "C", "share_of_atoms": 0.286}, {"formula": "NH3·H2O", "space_group": "Pbca", "share_of_atoms": 0.2, "formation_energy_eV_per_atom": -0.675}, {"formula": "H2O", "space_group": "R-3", "share_of_atoms": 0.086, "formation_energy_eV_per_atom": -1.067, "structure_is_from": "the Materials Project"}], "energy_above_that_mixture_meV_per_atom": 130}, "structure": {"cell": {"a": 5.898, "b": 16.799, "c": 11.359, "beta": 96.52}, "sites": [["C", "4a", 0, 0.0337, 0], ["C", "4a", 0.0189, 0.4059, 0.7916], ["C", "4a", 0.0258, 0.1004, 0.8135], ["C", "4a", 0.015, 0.3421, 0.8865], ["C", "4a", 0.1182, 0.0493, 0.9035], ["C", "4a", 0.1579, 0.4491, 0.6127], ["C", "4a", 0.1962, 0.3815, 0.4185], ["C", "4a", 0.257, 0.3227, 0.9405], ["C", "4a", 0.2653, 0.2596, 0.0366], ["C", "4a", 0.2873, 0.4319, 0.5093], ["C", "4a", 0.312, 0.3653, 0.3217], ["C", "4a", 0.3905, 0.3632, 0.7473], ["C", "4a", 0.3966, 0.2988, 0.8411], ["H", "4a", -0.0204, 0.4627, 0.5823], ["H", "4a", 0.0362, 0.295, 0.632], ["H", "4a", 0.0734, -0.0063, 0.0693], ["H", "4a", 0.0298, 0.3549, 0.4226], ["H", "4a", 0.0731, 0.2125, 0.3769], ["H", "4a", 0.0898, 0.4614, 0.8326], ["H", "4a", 0.0791, 0.1601, 0.6738], ["H", "4a", 0.1356, 0.2729, 0.0963], ["H", "4a", 0.2311, 0.5018, 0.6605], ["H", "4a", 0.224, 0.2007, -0.002], ["H", "4a", 0.2831, 0.0226, 0.8962], ["H", "4a", 0.236, 0.3269, 0.2514], ["H", "4a", 0.332, 0.3772, 0.9824], ["H", "4a", 0.328, 0.2432, 0.8009], ["H", "4a", 0.3465, 0.0808, 0.2502], ["H", "4a", 0.4112, 0.1369, 0.4544], ["H", "4a", 0.4714, 0.4178, 0.7864], ["H", "4a", 0.4341, 0.212, 0.3477], ["H", "4a", 0.4855, 0.3449, 0.6747], ["O", "4a", -0.012, 0.2408, 0.6003], ["O", "4a", 0.1458, 0.114, 0.7211], ["N", "4a", 0.1555, 0.3819, 0.6968]], "relaxed_in": "r²SCAN+rVV10", "before_relaxation": {"source": "a measured one from the Crystallography Open Database", "space_group": "Cc", "cell": {"a": 6.043, "b": 17.227, "c": 11.301, "beta": 94.66}, "sites": [["C", "4a", 0, 0.0352, 0], ["C", "4a", 0.0322, 0.4004, 0.7986], ["C", "4a", 0.034, 0.0994, 0.8131], ["C", "4a", 0.0348, 0.3374, 0.8931], ["C", "4a", 0.1201, 0.0503, 0.9029], ["C", "4a", 0.1629, 0.4462, 0.6161], ["C", "4a", 0.2077, 0.3833, 0.4184], ["C", "4a", 0.2732, 0.3209, 0.943], ["C", "4a", 0.2858, 0.2583, 0.0381], ["C", "4a", 0.2921, 0.4314, 0.5102], ["C", "4a", 0.3246, 0.368, 0.3211], ["C", "4a", 0.3985, 0.3647, 0.7474], ["C", "4a", 0.4118, 0.3009, 0.8401], ["H", "4a", 0.0067, 0.4576, 0.5884], ["H", "4a", 0.0403, 0.2801, 0.6257], ["H", "4a", 0.0607, 0.0015, 0.0608], ["H", "4a", 0.0657, 0.3604, 0.423], ["H", "4a", 0.0685, 0.2067, 0.3707], ["H", "4a", 0.0892, 0.4494, 0.8357], ["H", "4a", 0.1083, 0.154, 0.6767], ["H", "4a", 0.1724, 0.268, 0.0949], ["H", "4a", 0.2244, 0.4927, 0.6586], ["H", "4a", 0.2568, 0.2068, 0.0013], ["H", "4a", 0.2615, 0.0269, 0.8979], ["H", "4a", 0.2623, 0.3352, 0.2595], ["H", "4a", 0.3346, 0.3698, 0.9804], ["H", "4a", 0.3575, 0.2516, 0.8031], ["H", "4a", 0.3772, 0.0904, 0.2664], ["H", "4a", 0.4454, 0.1457, 0.4581], ["H", "4a", 0.4632, 0.4129, 0.7831], ["H", "4a", 0.4675, 0.2106, 0.3582], ["H", "4a", 0.4873, 0.3496, 0.6812], ["O", "4a", 0.003, 0.2402, 0.5988], ["O", "4a", 0.1581, 0.1134, 0.7194], ["N", "4a", 0.1678, 0.3798, 0.7005]]}}, "measured": ["Measured at 150 K: a = 6.043 Å, b = 17.227 Å, c = 11.301 Å and β = 94.66° (Acta Crystallographica E, 2012; COD 2235727). The relaxed volume is 4.6% smaller. In the measured cell, the relaxed fractional coordinates put every atom but H within 0.12 Å of its measured place, and every H within 0.28 Å. A measured place of H is often rough, above all where it was found with X-rays, which hardly see H and put it too near the atom that it is bonded to."], "notes_on_the_results": {"notes": ["DFT reaches this structure both by itself and after a learned potential has taken the relaxation's first steps. No distortion of lower symmetry was looked for, except any that an order of spins or orbitals brings, so the crystal may be unstable against one.", "The strongest bonds, judged by their lengths, form separate C₁₃H₁₉O₂N groups, and the shortest contact between those is H–O at 1.65 Å. Between atoms other than H it is O–O at 2.64 Å.", "No moments survive from a start with parallel spins.", "The band gap is direct, at the zone-boundary point k = (0.5, 0.5, 0). Here k is in the reciprocal axes of the conventional cell."]}, "run_times": {"relaxation_and_ground_state": ["The learned potential PET-MAD, first guess at the structure, which DFT may not use (70 atoms): 30 s on 4 vCPUs (Intel Xeon).", "r²SCAN+rVV10 single point, 2 runs (70 atoms, 16 k-points, spin-polarised): 16 to 19 s each on 16 vCPUs (AMD EPYC).", "r²SCAN+rVV10 relaxation, 3 runs (70 atoms): from 29 s (12 k-points, 15 steps) to 46 s (16 k-points, 15 steps) on 16 vCPUs (AMD EPYC), summing to 1.8 min.", "r²SCAN+rVV10 single point with band energies, 3 runs (70 atoms, 16 k-points): from 20 s (bands at 20 k-points) to 36 s (bands at 60 k-points) on 16 vCPUs (AMD EPYC), summing to 83 s.", "Together these used 61 vCPU-minutes."]}}